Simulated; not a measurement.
{"reaction": "Mn(acac)2 → Mn(acac) + acac", "what": "Loss of acac from bis(acetylacetonato)manganese as a radical, in the gas", "ligands": {"acac": "acetylacetonato"}, "about": "Each species is calculated as one uncharged molecule in vacuum, in its lowest form found, whatever its form in a real solid, liquid or vapour. Molecules are chosen to fill series, and some have never been made.", "series": ["Loss of acac from M(acac)2 as a radical, in the gas", "Loss of X from MnX2 as a radical, in the gas"], "method": {"program": "The DFT code, in Gaussian basis sets, with all electrons and scalar relativity (X2C).", "structures": "Shapes, conformers and spins were searched with the learned potential OrbMol-v2. The lowest few of each spin were then relaxed in PBE0-D3(BJ), which also gave the harmonic vibrations. That used x2c-TZVPPall on C and H, and the energies' basis on other atoms.", "energies": "Single points on those structures, each with a search for lower electronic states, in x2c-TZVPPall (quadruple zeta from K on) with added diffuse functions, and with no counterpoise correction. Open shells are unrestricted, and so is a singlet where that lowers it. Each species has the spin that is lowest in ωB97M-V, which is the main method. ωB97M(2) is a double hybrid. Its second-order term can fail badly for a partly filled d shell, above all in the first row.", "thermal_terms": "An ideal gas at 1 bar, of rigid rotors with PBE0-D3(BJ)'s unscaled harmonic vibrations. The entropy of modes under about 100 cm⁻¹ is damped by Grimme's formula. Only one conformer counts, so entropies and free energies of floppy molecules are rough. All the methods share these terms, and the spin–orbit shift.", "charges_and_bond_orders": "Intrinsic charges and spin populations come from the DFT code's own form of intrinsic atomic orbitals, and bond orders are Wiberg–Mayer indices in similar orbitals.", "spin_orbit_coupling": "Only degenerate radicals' first-order lowering is counted, from their PBE0 orbitals, or for a free atom from the DFT code's built-in PBE atom."}, "check_against_measurements": "This reaction counts as unchecked, as the check had too few cases like it. On 30 measured transition metals' bond enthalpies (nearly all to F, Cl or methyl, and none of them to Zr or Hf), ωB97M-V is off by a mean of 18 kJ/mol (4.8%), and passes the marks that were set beforehand.", "check_of_the_search": "Of 139 random reactions that were searched again, with 2.5 times the effort and other random starts, 0 of 263 species and 2 of 32 saddles came out over 4 kJ/mol lower. The largest fall in a barrier was 41 kJ/mol (13%). The reaction enthalpies moved by a mean of 0.1 kJ/mol (0.04%). That leaves out 1 whose repeat hadn't ended.", "products_less_reactants": {"enthalpy_at_298_K_kJ_per_mol": {"ωB97M-V": 449.1, "PBE0-D3(BJ)": 431.8, "r²SCAN-D4": 428.4, "ωB97M(2)": 438.3}, "agreement": "The 4 values agree on its sign. They span 21 kJ/mol, or 5% of ωB97M-V's.", "its_parts_kJ_per_mol": {"ωB97M-V electronic energy": 459.1, "spin–orbit shift": 0.0, "PBE0-D3(BJ) zero-point energy": -10.1, "heating to 298 K": 0.1}, "PBE0-D3(BJ)_entropy_at_298_K_J_per_mol_K": 204, "ωB97M-V_Gibbs_energy_at_1_bar_kJ_per_mol": {"298 K": 388, "500 K": 345, "700 K": 302}, "D3(BJ)_dispersion's_part_of_PBE0's_value_kJ_per_mol": 11.0}, "the_broken_bond_in_PBE0-D3(BJ)": {"ligand": "acac", "binds": "by 2 of its 2 possible donor atoms", "distances_Å": {"Mn–O": [2.023, 2.023]}, "sum_of_those_bonds'_orders": 0.56, "ligand's_intrinsic_charge_e": -0.71, "ligand's_Bader_charge_e": -0.77, "electronic_energy_to_part_the_unrelaxed_fragments_kJ_per_mol": 498, "their_relaxation_afterwards_kJ_per_mol": {"the rest": -1, "the ligand": -56}}, "ceilings_on_the_rate": {"method": "A rough ceiling, as no path was searched: the equilibrium constant, times the rate at which the two products would rejoin if every collision of hard spheres 5 Å across did so, and at most kT/h. A barrier to rejoining, a change of spin or the need to line up makes the real rate lower, perhaps by powers of ten. It's the forward rate alone, in the high-pressure limit, so a small molecule at a reactor's pressure can be far slower, and a surface far faster. The rates aren't checked against measurements, and an error of 10 kJ/mol changes one 8-fold at 300 °C. The methods share their entropies, whose error can be tenfold too, and isn't in the spread.", "200 °C": {"log10_of_the_rate_per_s": {"ωB97M-V": -29.0, "PBE0-D3(BJ)": -27.1, "r²SCAN-D4": -26.7, "ωB97M(2)": -27.8}, "spread_across_methods_in_powers_of_ten": 2.3, "in_ωB97M-V": {"set_by": "the products' parting", "ΔH_kJ_per_mol": 447, "log10_of_the_prefactor_of_exp(−ΔH/RT)_per_s": 20.4}}, "300 °C": {"log10_of_the_rate_per_s": {"ωB97M-V": -20.3, "PBE0-D3(BJ)": -18.7, "r²SCAN-D4": -18.4, "ωB97M(2)": -19.3}, "spread_across_methods_in_powers_of_ten": 1.9, "in_ωB97M-V": {"set_by": "the products' parting", "ΔH_kJ_per_mol": 446, "log10_of_the_prefactor_of_exp(−ΔH/RT)_per_s": 20.3}}, "400 °C": {"log10_of_the_rate_per_s": {"ωB97M-V": -14.2, "PBE0-D3(BJ)": -12.9, "r²SCAN-D4": -12.6, "ωB97M(2)": -13.4}, "spread_across_methods_in_powers_of_ten": 1.6, "in_ωB97M-V": {"set_by": "the products' parting", "ΔH_kJ_per_mol": 445, "log10_of_the_prefactor_of_exp(−ΔH/RT)_per_s": 20.3}}}, "species": [{"species": "Mn(acac)2", "name": "bis(acetylacetonato)manganese", "formula": "C10H14MnO4", "spin": "sextet", "⟨S²⟩_in_ωB97M-V": 8.754, "spins_tried": ["doublet", "quartet", "sextet"], "starts_relaxed": {"by the learned potential": 46, "by DFT, until clearly higher": 4}, "in_PBE0-D3(BJ)": {"bonds_to_the_centre": [{"ligand": "acac", "count": 2, "binds": "by 2 of its 2 possible donor atoms", "distances_Å": {"Mn–O": [2.023, 2.023]}, "sum_of_those_bonds'_orders": 0.56, "ligand's_intrinsic_charge_e": -0.71}], "angles_degrees": {"O–Mn–O": [90, 120]}, "centre's_charge_e": {"intrinsic": 1.41, "Bader": 1.54}, "centre's_intrinsic_spin_population": 4.75, "dipole_moment_D": 0.0, "highest_filled_level_eV": -6.02, "orbital_gap_eV": 4.51, "zero_point_energy_kJ_per_mol": 590.6, "entropy_at_298_K_J_per_mol_K": 579, "strongest_harmonic_infrared_bands_[cm⁻¹,km/mol]": [[1448, 518], [1473, 155], [1506, 414], [1572, 897], [1644, 1305]], "atoms_Å": "Mn 0.000 0.000 0.000; C -3.044 2.944 0.808; C -2.348 1.792 0.148; O -1.219 1.486 0.631; C -2.974 1.149 -0.928; C -2.456 0.064 -1.646; C -3.260 -0.508 -2.776; O -1.343 -0.498 -1.428; H -3.181 2.716 1.867; H -4.009 3.168 0.358; H -2.402 3.826 0.753; H -3.941 1.524 -1.230; H -3.446 -1.566 -2.579; H -2.671 -0.453 -3.693; H -4.207 0.007 -2.921; C 2.045 -2.797 2.565; C 1.847 -1.720 1.540; O 0.645 -1.401 1.308; C 2.972 -1.155 0.926; C 2.953 -0.145 -0.044; C 4.256 0.350 -0.600; O 1.915 0.407 -0.510; H 1.509 -3.693 2.246; H 1.596 -2.476 3.508; H 3.094 -3.038 2.726; H 3.939 -1.531 1.228; H 5.117 -0.156 -0.170; H 4.254 0.211 -1.683; H 4.334 1.423 -0.416"}}, {"species": "Mn(acac)", "name": "(acetylacetonato)manganese", "formula": "C5H7MnO2", "spin": "septet", "⟨S²⟩_in_ωB97M-V": 12.002, "spins_tried": ["singlet", "triplet", "quintet", "septet"], "electronic_energies_of_other_low_spins_over_this_one_kJ_per_mol": {"broken-symmetry quintet (a mixture of spins, with ⟨S²⟩ = 6.80 in ωB97M-V)": {"ωB97M-V": 30.5, "PBE0-D3(BJ)": 63.1, "r²SCAN-D4": 72.9, "ωB97M(2)": 61.1}}, "starts_relaxed": {"by the learned potential": 48, "by DFT, until clearly higher": 4}, "in_PBE0-D3(BJ)": {"bonds_to_the_centre": [{"ligand": "acac", "count": 1, "binds": "by 2 of its 2 possible donor atoms", "distances_Å": {"Mn–O": [2.032, 2.032]}, "sum_of_those_bonds'_orders": 0.52, "ligand's_intrinsic_charge_e": -0.78}], "angles_degrees": {"O–Mn–O": [87]}, "centre's_charge_e": {"intrinsic": 0.78, "Bader": 0.78}, "centre's_intrinsic_spin_population": 5.76, "dipole_moment_D": 3.09, "highest_filled_level_eV": -4.62, "orbital_gap_eV": 2.96, "zero_point_energy_kJ_per_mol": 294.9, "entropy_at_298_K_J_per_mol_K": 409, "strongest_harmonic_infrared_bands_[cm⁻¹,km/mol]": [[1436, 243], [1473, 76], [1492, 53], [1576, 461], [1646, 572]], "atoms_Å": "Mn 0.000 0.000 0.000; C 2.074 -2.069 3.196; C 1.729 -1.660 1.796; O 0.786 -0.819 1.685; C 2.444 -2.211 0.728; C 2.220 -1.913 -0.620; C 3.062 -2.577 -1.666; O 1.342 -1.106 -1.051; H 2.346 -1.181 3.769; H 2.887 -2.790 3.235; H 1.187 -2.494 3.671; H 3.226 -2.919 0.961; H 3.570 -1.810 -2.254; H 2.412 -3.124 -2.351; H 3.799 -3.257 -1.243"}}, {"species": "acac", "name": "the neutral radical of the acetylacetonato ligand", "formula": "C5H7O2", "smiles": "CC(=O)C=C(C)[O]", "spin": "doublet", "⟨S²⟩_in_ωB97M-V": 0.77}], "run_times": ["search over shapes, conformers and spins, with the learned potential OrbMol-v2, 3 runs (14 to 29 atoms): 49 to 269 s each on 4 vCPUs (AMD EPYC).", "PBE0-D3(BJ) relaxations and vibrations, in the DFT code (29 atoms): 1,609 s on 16 vCPUs (AMD EPYC).", "single points in four functionals, with PBE0's charges and bond orders, in the DFT code (29 atoms): 184 s on 16 vCPUs (AMD EPYC).", "PBE0-D3(BJ) relaxations and vibrations, in the DFT code (15 atoms): 833 s on 8 vCPUs (AMD EPYC).", "single points in four functionals, with PBE0's charges and bond orders, in the DFT code, 2 runs (15 atoms): 251 to 402 s each on 8 vCPUs (AMD EPYC).", "PBE0-D3(BJ) relaxations and vibrations, in the DFT code (14 atoms): 62 s on 4 vCPUs (AMD EPYC).", "single points in four functionals, with PBE0's charges and bond orders, in the DFT code (14 atoms): 60 s on 4 vCPUs (AMD EPYC).", "PBE0-D3(BJ) single points of the two unrelaxed fragments, in the DFT code (15 atoms): 25 s on 8 vCPUs (AMD EPYC)."]}